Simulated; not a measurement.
{"formula": "YAlO3", "space_group": "Pnma", "property": "a first look at the mean thermal expansion and, from orthorhombic up, each axis's", "method": {"name": "quasi-harmonic phonons in a learned potential, starting from the crystal as relaxed in r²SCAN", "program": "the learned potential PET-OMat", "settings": {"potential": "PET-OMat"}, "run_in": "PET-OMat", "by_quantity": ["bulk modulus: PET-OMat, Reuss's bound at 300 K, on a structure that the potential relaxed and DFT didn't", "Grüneisen parameter: PET-OMat, quasi-harmonic to first order, on a structure that the potential relaxed and DFT didn't, at 300 K", "heat capacity: PET-OMat, quasi-harmonic to first order, at constant pressure, on a structure that the potential relaxed and DFT didn't, at 300 K", "linear thermal expansion: PET-OMat, quasi-harmonic to first order, on a structure that the potential relaxed and DFT didn't, at 300 K; a mean over directions", "mean linear thermal expansion: PET-OMat, quasi-harmonic to first order, on a structure that the potential relaxed and DFT didn't; a mean over directions"], "in_general": "The potential, not DFT, relaxes the crystal, whose phonons are calculated with it pulled and pushed. Grüneisen's relation gives the expansion, at the volume of 0 K. A potential's phonons can change erratically with strain. Which axis expands most is often wrong. The potential gives the forces and stresses. Our own scripts relax the crystal and take its compliance and force constants by finite differences, phonopy interpolates those, and the scripts sum over the modes.", "caveats": ["The phonons are on a dense mesh, with the crystal pulled and pushed a little. The axes are those of its cell in Pnma, with a = 5.37, b = 7.44 and c = 5.22 Å. The values along them are very unsure: the length of our pulls alone can part two equivalent directions by 10 × 10⁻⁶/K, as it did when hcp Zr was treated as orthorhombic. It leaves out electrons, spins, defects, melting and other changes of phase, and any anharmonicity beyond the modes' shift with strain.", "This first-order formula was chosen here over the full quasi-harmonic one because it matched measured expansions better, and this crystal may have been among those compared."]}, "values": {"mean_linear_thermal_expansion_at_300_K_by_a_learned_potential_in_10⁻⁶/K": 7.9, "mean_linear_thermal_expansion_from_300_to_1000_K_by_a_learned_potential_in_10⁻⁶/K": 9.7, "mean_Grüneisen_parameter_at_300_K_by_a_learned_potential": 1.49, "thermal_pressure_coefficient_at_300_K_by_a_learned_potential_in_MPa/K": 4.38, "Reuss_bulk_modulus_at_300_K_by_a_learned_potential_in_GPa": "182.1 (and 191.0 at 0 K without vibrations)", "heat_capacity_at_constant_pressure_at_300_K_by_a_learned_potential_in_J/(K·mol_of_atoms)": 18.9, "thermal_expansion_along_a_at_300_K_by_a_learned_potential_in_10⁻⁶/K": 5.8, "thermal_expansion_along_b_at_300_K_by_a_learned_potential_in_10⁻⁶/K": 9.4, "thermal_expansion_along_c_at_300_K_by_a_learned_potential_in_10⁻⁶/K": 8.6}, "structure": {"cell": {"a": 5.326, "b": 7.378, "c": 5.18}, "sites": [["Y", "4c", 0.0528, 0.25, 0.4879], ["Al", "4a", 0, 0, 0], ["O", "4c", 0.4783, 0.25, 0.584], ["O", "8d", 0.2066, 0.5443, 0.7063]], "relaxed_in": "r²SCAN", "starting_structure": "a calculated one from the Materials Project"}, "notes_on_the_results": {"notes": ["Thermal expansion, quasi-harmonic to first order, in the learned potential PET-OMat, which learned PBE. The potential itself relaxed the crystal, to 10.43 Å³ per atom, and every value here is for that structure, which DFT didn't relax. The phonons are on a dense mesh, with the crystal pulled and pushed a little. The axes are those of its cell in Pnma, with a = 5.37, b = 7.44 and c = 5.22 Å. The values along them are very unsure: the length of our pulls alone can part two equivalent directions by 10 × 10⁻⁶/K, as it did when hcp Zr was treated as orthorhombic. It leaves out electrons, spins, defects, melting and other changes of phase, and any anharmonicity beyond the modes' shift with strain.", "At 300 K the mean linear coefficient is 7.9 × 10⁻⁶/K: 5.8 along a, 9.4 along b and 8.6 along c. The mean coefficient is 2.4 at 100 K, 5.9 at 200 K, 8.9 at 400 K, 9.5 at 500 K, 10.1 at 700 K, 10.4 at 1000 K and 10.5 at 1300 K, and averages 9.7 from 300 to 1000 K. The modes and the stiffness are kept as at 0 K, so a real crystal's coefficient usually rises further when hot.", "At 300 K the coefficient is the mean Grüneisen parameter, 1.49, times the heat capacity, 2.95 J/(K cm³), over three times the bulk modulus, 184.7 GPa by Reuss's bound, all at the volume that zero-point motion gives at 0 K. The first two multiply to the thermal pressure coefficient, by which the pressure rises at fixed volume: 4.38 MPa/K.", "The lowest third of the modes, at 190 cm⁻¹ on average and with 55% of their kinetic energy on Y, have a Grüneisen parameter of 1.37, and add 3.0 × 10⁻⁶/K to the mean coefficient. For the middle third (386 cm⁻¹, 65% on O) those are 1.53 and 2.7, and for the highest (566 cm⁻¹, 81% on O) 1.62 and 2.2.", "If the cell were held, the thermal pressure would grow by 3.82 along a, 4.67 along b and 4.80 along c, in MPa/K. The compliances that turn that into strain, at the volume of 0 K, are S₁₁ = 4.46, S₂₂ = 4.44, S₃₃ = 3.65, S₁₂ = −1.49, S₁₃ = −0.89 and S₂₃ = −1.19 per TPa.", "Zero-point motion changes the static crystal's volume by +0.89%, and warming to 300 K by a further +0.36%. That takes the bulk modulus from the static crystal's 191.0 GPa to 182.1. The heat capacity at 300 K is 18.7 J/(K·mol of atoms) at constant volume, and 18.9 at constant pressure."]}, "run_times": {"this_calculation": ["The learned potential PET-OMat, relaxation (20 atoms): 13 s on 4 vCPUs (Intel Xeon).", "The learned potential PET-OMat, relaxation, and quasi-harmonic phonons in supercells (20-atom unit cell): 4.4 min on 4 vCPUs (AMD EPYC).", "Together these used 18 vCPU-minutes."]}}